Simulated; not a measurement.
{"formula": "Ge(SeO3)2", "space_group": "Pa-3", "property": "point defect", "of": {"defect": "Al on Ge's site"}, "method": {"name": "r²SCAN supercell at one k-point, searched from several starting structures in PBEsol, relaxed in VASP, given its energies by single points in our DFT code, corrected for its size, and set against HSE06's band edges", "program": "VASP 6.6.1 for the supercells' structures, with our DFT code for their energies, our DFT code for the band edges and the permittivity, and pydefect 0.10.1 for the correction", "known_error": "Twenty-four acceptors' levels were 0.26 eV from measured ones on average, and mostly too deep, and localised holes were up to 0.8 eV too deep; formation energies were 0.5 eV off for Schottky and Frenkel pairs, nearly all in halides, and a like calculation of neutral oxygen vacancies was 0.8 eV off. All those tests but the oxygen vacancies' had VASP's energies for the supercells, and not our DFT code's. The cells weren't relaxed again in our DFT code, which would usually change the energies only slightly. A capture's relaxation and emission peak are more sensitive to that."}, "notes": ["This Al has no valence electron left to give once the defect's charge is −1, so at +1 the further holes are on the host's atoms. Only the nearest neighbours are listed, so longer bonds may be left out. HSE06 often makes so wide a gap too narrow, by a few tenths of an eV or, in the widest, by over 2 eV, so levels may lie further from one edge or both than is given, and one just inside the true gap may be missed. The edges' error also passes into the formation energies of charged states, and of those with a shallow or localised carrier.", "The remaining notes are on the crystal's structure and ground state.", "The gap in r²SCAN is typically 20 to 30% too narrow, by our tests."], "caution": "The crystal's structure or ground state is in some doubt; see the notes after the results.", "values": {"host_band_gap_eV": 5.09, "stable_charges": [1, 0, -1], "transition_levels": [{"charges": "+1/0", "above_valence_band_eV": null, "below_conduction_band_eV": null}, {"charges": "0/-1", "above_valence_band_eV": 1.28, "below_conduction_band_eV": 3.82, "kind": "hole localised at the defect"}], "formation_energy_with_fermi_level_at_valence_band_top_eV": {"+1": null, "0": 1.44, "-1": 2.71}, "formation_energy_with_fermi_level_in_mid_gap_eV": 0.17, "growth_for_these_energies": {"favours_the_defect": "most", "chemical_potentials_from_elements_at_0_K_eV": {"Al": -6.89, "Ge": -3.47}, "in_equilibrium_with": ["O₂ gas at 1000 K and 1 bar", "elemental Se", "solid Al₂(SeO₃)₃ (structure by analogy)"]}, "unpaired_electrons": {"+1": null, "0": 1, "-1": 0}, "capture_of_a_carrier": {"charge_before": 0, "captures": "electron", "zero_phonon_line_eV": 3.82, "relaxation_energy_eV": 1.1, "mean_phonon_energy_meV": 65, "huang_rhys_factor": 17.0, "classical_barrier_to_nonradiative_capture_eV": 1.67, "emission_peak_if_radiative_eV": 2.71, "emission_width_at_300_K_eV": 0.68}}, "structure": {"cell": {"a": 7.799}, "sites": [["Ge", "4a", 0, 0, 0], ["Se", "8c", 0.3297, 0.3297, 0.3297], ["O", "24d", 0.0279, 0.7384, 0.4699]], "relaxed_in": "r²SCAN", "starting_structure": "a calculated one from the Materials Project"}, "ground_state": {"method": "r²SCAN", "program": "our DFT code", "energy_above_hull_meV_per_atom": 5, "magnetic_order": "none"}, "notes_on_the_results": {"notes": ["Charges from +3 to −1 were calculated, in a supercell of 72 atoms whose images lie 11.0 Å apart. There, at one mean-value k-point, away from Γ, VASP relaxed 17 defect structures with PBEsol, and then, with r²SCAN, the best at each charge that the defect held. A relaxation stops, often at its first step in the second functional, once it is predicted to gain under 4 meV more in the first or 8 meV in the second, and that gain is counted. One that runs out of steps may have up to 50 meV left. The size correction (after Kumagai and Oba) uses a static permittivity of 7.7.", "Aligned by the mean electrostatic potential, HSE06's valence-band top lies 0.74 eV below r²SCAN's, and its conduction-band bottom 0.44 eV above r²SCAN's, whose gap is 3.91 eV with the supercell's settings. Unless it is said below, a deep level stays put while those edges move, so its depth changes by that edge's shift.", "The formation energies and levels are from single points in our DFT code with r²SCAN, at the same k-point, on the structures that VASP relaxed: the perfect cell's and the defect's at charges of +2, +1, 0 and −1, and also as the trapped hole distorts it. The elements' energies are our DFT code's too, as the chemical potentials are. The structures, the spins, the orbitals that decide which states count and the relaxation that follows a capture are VASP's. So are r²SCAN's own gap and band edges above, and the energy by which the perfect crystal traps a carrier, which therefore compares only roughly with the energies here.", "The level (+1/0) isn't settled, since if the localised hole comes out too deep, it comes out too near the valence band. At the level (0/−1) the hole is localised on a single O (one with 1 Al and 1 Se neighbours). Its energy is taken from the orbital that it empties, in the distorted cell with that orbital filled, since r²SCAN would spread it out, and moves with the valence-band top from r²SCAN to HSE06.", "At a charge of −1, it has 6 O at 1.88 Å, where Ge had 6 O at 1.89 Å. At a charge of +1, it has 6 O at 1.79 to 2.10 Å, where Ge had 6 O at 1.89 Å, and one O atom has moved 1.2 Å off its site, and two O have formed a bond of 1.48 Å. At a charge of 0 the defect has the localised hole. 56% of its orbital is on one O, with 29% in all on two more O nearby. The first O's bond to Se, of 1.68 Å, lengthens by 0.09 Å, and its bond to Al, of 1.88 Å, lengthens by 0.09 Å. Farther out, one O at 2.65 Å moves most, by 0.41 Å.", "At a charge of 0 the defect can capture an electron from the conduction-band bottom, which frees 3.82 eV. The atoms then move, by 4.4 amu^½ Å in mass-weighted distance, and give 1.10 eV to phonons, so the emission peaks at 2.71 eV. Of that relaxation, 0.29 eV is the correction for the cell's size, mostly for the ions' polarisation beyond it. The motion and its forces are only those within the cell. By the forces that set off that motion, the phonons' mean energy is 65 meV, and so the Huang–Rhys factor is 17. That makes the band 0.63 eV wide at half its height in the cold, and 0.68 eV at 300 K. The two states' parabolas cross 1.7 eV up, which is the classical barrier to capture without light. Any error in HSE06's gap passes into these energies. Stiff modes rule the phonons' mean energy, so the Huang–Rhys factor is a lower bound. In our tests in GaN, this method's emission peaks were 0.15 to 0.9 eV too low.", "By this method a hole also traps itself in the perfect crystal, by 0.43 eV, so no more than the rest of its depth binds it to the defect.", "O₂ is taken as no richer than at 1000 K and 1 bar, and all else is at 0 K. With the Fermi level less than 2.38 eV below the conduction-band bottom its energy is below zero, so it would form until it had pushed the Fermi level back.", "With two or more holes, this defect may have a lower structure than the search found, since two O atoms can then bond, and not every pair was tried. So the values that this is likeliest to change aren't given, and the others are for the structures that were found.", "The remaining notes are on the crystal's structure and ground state.", "The crystal lies 5 meV per atom above another structure of this formula, one from the Materials Project in space group P2_1/c."]}, "run_times": {"this_property": ["Our DFT code, r²SCAN single point (36 atoms, 3×3×3 k-mesh): 11 s on 4 vCPUs (AMD EPYC).", "Our DFT code, HSE06 single point with band energies (36 atoms, 3×3×3 k-mesh, bands at 1 k-point): 56 s on 16 vCPUs (AMD EPYC).", "Our DFT code, r²SCAN single point with band energies (36 atoms, 54 k-points, bands at 4 k-points): 21 s on 4 vCPUs (AMD EPYC).", "Our DFT code, r²SCAN DFPT Γ-point phonons, permittivity and Born charges with their ground state (36 atoms, 3×3×3 k-mesh, further k-points of its own for the field's response): 76 s on 16 vCPUs (AMD EPYC).", "pydefect, finite-size charge corrections, 26 runs: 2 to 6 s each on 4 vCPUs, summing to 76 s.", "Our DFT code, r²SCAN single point, 6 runs (72 atoms, 1 k-point): from 14 s to 99 s (spin-polarised, charged cell) on 4 vCPUs (Intel Xeon), summing to 5.5 min.", "Our DFT code, r²SCAN single point with band energies (36 atoms, 54 k-points, bands at 12 k-points): 55 s on 4 vCPUs (Intel Xeon).", "Its runs, timed or not, include those on the perfect crystal, and any on an element, but not those behind its hull of competing phases."]}}